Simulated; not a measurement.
{"formula": "HgP2", "space_group": "Pna2_1", "property": "spin–orbit splittings at the band edges", "method": {"name": "r²SCAN with spin–orbit coupling", "program": "dft", "known_error": "In our tests on 11 semiconductors with no atom heavier than tellurium, r²SCAN's split-off energies were typically 5% under the measured ones (in Carrier and Wei, arXiv:cond-mat/0403409), while its gaps are usually too narrow, and its spin splittings have had only one test against measurement (Sakano et al., arXiv:1205.3005)."}, "notes": ["The bands, and so the gap, were made self-consistent with spin–orbit coupling, with no atom moved.", "Coordinates of k are in the reciprocal axes of the conventional cell.", "The remaining notes are on the crystal's structure and ground state.", "The gap in r²SCAN is typically 20 to 30% too narrow, by our tests."], "values": {"r²SCAN_gap_without_the_coupling_eV": 1.45, "r²SCAN_gap_with_the_coupling_eV": 1.45, "valence_top_at": "near k = (0.01, 0, 0.22)", "conduction_bottom_at": "near k = (0.5, 0.5, 0.47)", "valence_spin_splitting_meV": 0, "conduction_spin_splitting_meV": 0}, "structure": {"cell": {"a": 9.865, "b": 5.447, "c": 5.154}, "sites": [["Hg", "4a", 0.1585, 0.1096, 0], ["P", "4a", 0.0082, 0.7292, 0.1547], ["P", "4a", 0.1194, 0.4372, 0.3493]], "relaxed_in": "r²SCAN", "starting_structure": "a calculated one from the Open Quantum Materials Database"}, "ground_state": {"method": "r²SCAN", "program": "dft", "energy_above_hull_meV_per_atom": 0, "magnetic_order": "none"}, "notes_on_the_results": {"notes": ["Without the coupling, neither edge is a threefold level that lies clear of the other bands, so no split-off energy is given.", "Spins at the valence edge: the band's two branches lie within 1 meV of each other. The edge is a valley away from the k-points at which time reversal makes them meet, so it has no Rashba coefficient. Of such points the band comes nearest to the edge at Γ, 14 meV lower, near which its branches part by 2αk, with α of 0.27 eV Å along [1 0 0], 0.18 along [0 1 0], and next to nothing at right angles to both.", "Spins at the conduction edge: the band's two branches lie within 1 meV of each other. The edge lies 0.041 Å⁻¹ from the zone-boundary point k = (0.5, 0.5, 0.5), where time reversal makes them meet, and 27 meV lower than the band there. That is more than the splitting, so the edge has been moved by something else, and no Rashba coefficient describes it."]}, "run_times": {"this_property": ["r²SCAN+SOC single point with band energies (12 atoms, 36 k-points, with a search for the band edges): 5.0 min on 16 vCPUs (AMD EPYC)."]}}